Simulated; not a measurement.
{"formula": "Ba2EuPuO6", "space_group": "P2_1/c", "property": "band gap", "method": {"name": "HSE06, without phonons or spin–orbit coupling", "program": "dft", "known_error": "We have no test on such magnets, and in our tests on four magnetic dioxides of actinides HSE06 missed the measured gap by 0.3 eV on average."}, "notes": ["Whether the gap is direct is judged in the zone of the magnetic cell, which is twice as large as the crystal's primitive cell and folds its bands.", "Spin–orbit coupling, which is left out, splits a partly filled f shell, and may change this gap markedly.", "The remaining notes are on the crystal's structure and ground state.", "r²SCAN puts Eu's filled 4f levels too high, which narrows the gap of a compound of divalent Eu or closes it, and its volume can be 5% too small. It also binds trivalent Eu too weakly, by about 0.6 eV for each Eu atom beyond its usual error, in our test against measurement.", "A partly filled 5f shell has several states in r²SCAN, and a calculation can end in one that is up to 0.1 eV per atom above the lowest, with another gap and another ranking of the magnetic orders.", "r²SCAN puts the filled 5f levels of plutonium too high and the empty ones too low, so the real gap may be much wider than r²SCAN's, as it was by 1.5 to 2 eV in our tests of three dioxides.", "r²SCAN can choose the wrong magnetic order, or give one to a crystal that really has none."], "caution": "The crystal's structure or ground state is in some doubt; see the notes after the results.", "values": {"band_gap_eV": 3.12, "gap_type": "direct", "least_direct_gap_eV": 3.12, "band_gap_with_spin_orbit_eV": null}, "structure": {"cell": {"a": 6.211, "b": 6.16, "c": 10.676, "beta": 125.38}, "sites": [["Ba", "4e", 0.2567, 0.016, 0.7502], ["Eu", "2a", 0, 0, 0], ["Pu", "2d", 0.5, 0, 0.5], ["O", "4e", 0.1867, 0.0142, 0.2608], ["O", "4e", 0.2805, 0.7227, 0.0387], ["O", "4e", 0.3219, 0.2388, 0.0425]], "relaxed_in": "r²SCAN", "starting_structure": "a guess, made by putting other elements into another crystal's structure, and relaxing or resizing it with learned potentials"}, "ground_state": {"method": "r²SCAN", "program": "dft", "energy_above_hull_meV_per_atom": 0, "band_gap_eV": 0.41, "band_gap_with_spin_orbit_eV": 0.36, "magnetic_order": "antiferromagnetic"}, "notes_on_the_results": {"notes": ["HSE06 with spin–orbit coupling isn't set up here for magnets. The change that the coupling makes in r²SCAN would leave a gap of 3.06 eV, but what it does to this partly filled shell there needn't hold in HSE06.", "The remaining notes are on the crystal's structure and ground state.", "Learned potentials relaxed some other structures of this formula and put them higher, and DFT didn't calculate them, so one may still be lower.", "The ground state's moments on plutonium are the spins alone, without the orbital moments that spin–orbit coupling brings. The real moments on plutonium, and their order, may be quite different, or they may vanish.", "Its Eu has a moment of about 6 μB, which marks it as trivalent, or nearly so. The real trivalent ion has no moment in its ground state, since its orbital moment, which is left out here, cancels its spin. r²SCAN also puts its one empty majority-spin 4f level at or just above the Fermi level, which closes any real gap or makes it far too narrow.", "The ground state's band edges weren't searched for again with spin–orbit coupling, so its gap with that may be too wide."]}, "run_times": {"this_property": ["HSE06 single point with band energies, 2 runs (40 atoms, 12 k-points, bands at 3 k-points, spin-polarised): 73 to 78 min each on 32 vCPUs (Intel Xeon).", "PBEsol+U single point, 2 runs (40 atoms, 9 k-points, spin-polarised): 4.2 to 7.3 min each on 4 vCPUs (Intel Xeon).", "PBEsol+U search for the lowest filling of the orbitals (40 atoms, 9 k-points, spin-polarised, light settings): 4.5 min on 16 vCPUs (AMD EPYC).", "HSE06 single point with band energies, with its SCF unconverged (40 atoms, 12 k-points, bands at 3 k-points, spin-polarised): 6.1 min on 32 vCPUs (Intel Xeon).", "Together these used 86 vCPU-hours."]}}